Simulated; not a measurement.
{"formula": "ScHfCu4", "space_group": "P4/mmm", "property": "a calculation that gave no result", "of": {"calculation": "magnetocrystalline anisotropy", "settings": {"functional": "r2SCAN", "self-consistent": false}}, "method": {"name": "magnetocrystalline anisotropy, for the crystal as relaxed in r²SCAN", "program": "dft"}, "caution": "The crystal's structure or ground state is in some doubt; see the notes after the results.", "structure": {"cell": {"a": 3.271, "c": 8.319}, "sites": [["Sc", "1a", 0, 0, 0], ["Hf", "1d", 0.5, 0.5, 0.5], ["Cu", "2g", 0, 0, 0.3244], ["Cu", "2h", 0.5, 0.5, 0.1752]], "relaxed_in": "r²SCAN", "starting_structure": "a calculated one from the Open Quantum Materials Database"}, "ground_state": {"method": "r²SCAN", "program": "dft", "energy_above_hull_meV_per_atom": 17, "magnetic_order": "ferromagnetic", "kind_of_order_is_decided_in_this_method": false}, "notes_on_the_results": {"notes": ["The anisotropy is not settled, since the spins' response to spin–orbit coupling could not be solved.", "The remaining notes are on the crystal's structure and ground state.", "The magnetic order is undecided, since a rougher run with opposed spins, which are slight within the atomic spheres, ended near or below parallel spins and wasn't followed up. DFT often gives a metal weak moments that the real one lacks, so this one's may not be real."]}, "run_times": {"this_calculation": ["r²SCAN single point with force-theorem magnetic anisotropy, stopped by an error (6 atoms, 432 k-points, spin-polarised): 20 s on 16 vCPUs (AMD EPYC)."]}}